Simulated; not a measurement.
{"formula": "VFeRu", "space_group": "P-3m1", "property": "orbital make-up of the electronic states", "method": {"name": "r²SCAN, with Löwdin's projections of the states", "program": "our DFT code", "known_error": "In our tests on 61 crystals, our DFT code and VASP agreed within 0.05 eV on a centre and 1 point on a share nine times in ten, but another choice of orbitals often changes a share by 10 to 60% of itself, and typically moves a centre by 0.1 eV, or by 0.3 for an early metal's d and 0.7 for a metal's p."}, "notes": ["Our DFT code projects the states on free atoms' orbitals, made orthogonal by Löwdin's method, and our own script averages over energy, so counts and shares are approximate.", "A shell's centre is the mean energy of the middle 80% of its filled states, over all its element's atoms, and its marks are the means around their 10% and 90% points. Its count includes its share of the bonds, so a formally empty shell has one too.", "Energies are from the Fermi level, and states are counted down to −12 eV, or −17 for V 3d. A shell may have gaps between its marks, so its centre is a mean and needn't be a level. Weight in a distant band can pull a mark far out, and the centre too.", "Densities of states are of both spins, and are converged to about 5%, except beside narrow peaks and in dips. Those at the Fermi level are averaged over about 0.1 eV, so beside a steep edge they take in its tail.", "The rest of the states lies in shells that aren't named, such as most elements' outer s, or in no orbital, as between the atoms. Most metals' empty p shells aren't projected on, so their neighbours' counts and shares take in part of that weight.", "The remaining notes are on the crystal's structure and ground state.", "r²SCAN puts the magnetic metals Cr, Fe and Co too low in energy beside many of their compounds, so one that has been made can seem unstable, most of all where that element is among its competing phases.", "r²SCAN can give a metal moments that are too large, or that the real one lacks, and can choose the wrong order."], "values": {"filled_shells": {"V 3d": {"electrons_per_atom": 3.9, "centre_eV": -2.47, "lower_mark_eV": -4.7, "upper_mark_eV": -0.5}, "Fe 3d": {"electrons_per_atom": 6.6, "centre_eV": -3.02, "lower_mark_eV": -5.0, "upper_mark_eV": -0.9}, "Ru 4d": {"electrons_per_atom": 7.4, "centre_eV": -3.29, "lower_mark_eV": -5.1, "upper_mark_eV": -1.5}}, "states_at_the_fermi_level_per_eV_per_atom": 0.53, "mean_states_per_eV_per_atom_in_ranges_from_the_fermi_level": {"−1.5 to 0 eV": 0.87, "−0.3 to 0 eV": 0.69, "0 to 0.3 eV": 0.56, "0 to 1.5 eV": 1.32}, "shares_at_the_fermi_level_percent": {"V 3d": 46, "Fe 3d": 23, "Ru 4d": 15, "the rest": 15}, "states_at_the_fermi_level_per_eV_per_atom_of_its_element": {"V 3d": 0.74, "Fe 3d": 0.37, "Ru 4d": 0.25}}, "structure": {"cell": {"a": 4.21, "c": 5.065}, "sites": [["V", "2d", "1/3", "2/3", 0.171], ["Fe", "1a", 0, 0, 0], ["Fe", "1b", 0, 0, 0.5], ["Ru", "2d", "1/3", "2/3", 0.679]], "relaxed_in": "r²SCAN", "starting_structure": "a calculated one from the Alexandria database"}, "ground_state": {"method": "r²SCAN", "program": "our DFT code", "energy_above_hull_meV_per_atom": 30, "magnetic_order": "ferrimagnetic"}, "notes_on_the_results": {"notes": ["Within 1.5 eV of the Fermi level the density of states, per eV and atom and averaged over about 0.1 eV, is highest (1.99) at +1.35 eV. Within 1.5 eV of the Fermi level it is lowest (0.46) at −0.50 eV."]}, "run_times": {"this_property": ["Our DFT code, r²SCAN single point with density of states (6 atoms, 700 k-points, 4,212-point k-mesh for the density of states, spin-polarised): 32 s on 16 vCPUs (AMD EPYC)."]}}